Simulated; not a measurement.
{"formula": "SrOs4Sb12", "space_group": "Im-3", "property": "plasma frequency and Fermi velocity", "method": {"name": "r²SCAN", "program": "The DFT code and BoltzTraP2 26.3.1", "known_error": "In our tests on 28 metals, its plasma frequencies missed the measured ones by 13% in the median and were mostly too high, most of all in the magnets Fe and FeSn, at 1.7 and 2.6 times the measured."}, "notes": ["BoltzTraP2 interpolated the bands from 533 irreducible k-points. The sums over the Fermi surface are at 300 K, without spin–orbit coupling. The plasma frequency is Drude's, unscreened. All electrons are taken to have one mean free path λ, which isn't calculated. Correlations that make electrons heavier are left out."], "values": {"plasma_frequency_eV": 1.99, "rms_fermi_velocity_1e5_m_per_s": 2.09, "resistivity_times_mean_free_path_1e-16_ohm_m2": 31.2}, "structure": {"cell": {"a": 9.384}, "sites": [["Sr", "2a", 0, 0, 0], ["Os", "8c", 0.25, 0.25, 0.25], ["Sb", "24g", 0, 0.1574, 0.342]], "relaxed_in": "r²SCAN", "starting_structure": "a calculated one from the Open Quantum Materials Database"}, "ground_state": {"method": "r²SCAN", "program": "dft", "energy_above_hull_meV_per_atom": 0, "magnetic_order": "none"}, "notes_on_the_results": {"notes": ["On their own k-mesh, these sums have 0.84 states per eV and atom at the Fermi level.", "The remaining notes are on the crystal's structure and ground state.", "The ground state's Fermi level lies about 0.8 eV below a gap of about 0.7 eV, with 2 holes between them for every 17 atoms."]}, "run_times": {"this_property": ["r²SCAN single point with band energies, 9 runs (17 atoms, 5×5×5 k-mesh): from 7 s (bands at 18 k-points) to 65 s (bands at 320 k-points) on 16 vCPUs (AMD EPYC), summing to 5.3 min.", "BoltzTraP2, band interpolation and Boltzmann transport, 5 runs (17 atoms): from 3 s (9 bands, 35 irreducible k-points) to 9 s (9 bands, 533 irreducible k-points) on 4 vCPUs (AMD EPYC), summing to 24 s.", "Together these used 87 vCPU-minutes."]}}